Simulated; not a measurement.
{"formula": "CuWO3F2", "space_group": "P2_1/m", "property": "lattice thermal conductivity", "of": {"temperature_K": 300}, "method": {"name": "the phonons' Boltzmann equation with three-phonon, four-phonon and isotope scattering but none by spins, and wave-like tunnelling between branches, on forces from r²SCAN", "program": "The DFT code, phono3py 4.13 and FourPhonon 1.3, with our own scripts for the force constants", "known_error": "In our test of r²SCAN near 300 K on 44 crystals that are bonded in three dimensions, it lay typically 13% above single crystals' measured values and 50% above polycrystals', and one in ten was off by a factor of 2. None of those was a metal or a magnet, or held hydrogen."}, "notes": ["The crystal is taken as perfectly ordered, and any mixing of its elements on one kind of site, as in a solid solution, would usually lower the conductivity, and greatly if their masses differ widely.", "The conductivity is a mean over directions, for the perfect lattice as it is at 0 K, whether or not that survives to this temperature.", "The force constants were fitted to the forces in 50 randomly displaced supercells, with Born charges found by perturbation theory with PBEsol+U, on the crystal as relaxed in that, with a U of 7 eV on Cu and 6.2 eV on W.", "The forces are those of the antiferromagnetic state that was calculated, at 0 K. Heat that the spins carry is left out, and so is their scattering of phonons. That scattering would lower the lattice's part, above all where the spins are disordered. In our test at 300 K, MnF₂, MnO and MnTe, and NiO and Fe₂O₃ with a U, came out at 0.7 to 1.4 times their measured conductivities, but Cr₂O₃ at 3.4 times.", "The strongest bonds set the cubic forces' share, which says little of a loosely held atom.", "The carriers' medians are weighted by the heat that each mode carries, and that of the free path needn't be the product of the other two. These medians follow whichever modes still carry the heat, so more scattering can raise them.", "The carriers' speed along a direction is only its part that way, and the figures that name no direction are of the mean.", "Branches are counted from the lowest at each wavevector.", "The phonons' mesh has 585 wavevectors, and a listed mode's share of the heat is that of all its equivalent wavevectors together. The modes nearest Γ also stand for the longer waves that the mesh misses, so their shares, and those of the lowest frequencies, depend on the mesh. The four-phonon rates are sampled at random, so the lifetime and share of a mode that is scattered mostly that way can be far off.", "Tunnelling between branches is in the conductivity, and is left out of the shares of the heat and of the medians.", "The grains' walls are taken to scatter every phonon. The values by axis within one grain have the bulk crystal's tunnelling.", "An element's sites are numbered in the order in which the structure lists them.", "The heat capacity and the diffusivity too are the vibrations' alone.", "Wavevectors q are in the reciprocal axes of the conventional cell.", "The values leave out spin–orbit coupling.", "The remaining notes are on the crystal's structure and ground state.", "r²SCAN can choose the wrong magnetic order, or give one to a crystal that really has none."], "caution": "The crystal's structure or ground state is in some doubt; see the notes after the results.", "values": {"conductivity_W_per_m_K": 3.7, "conductivity_by_axis_W_per_m_K": {"a": 4.6, "b": 2.5, "c": 4.6}, "principal_conductivities_W_per_m_K": [2.5, 3.1, 5.4], "isotopically_pure_conductivity_W_per_m_K": 3.7, "conductivity_in_100_nm_grains_W_per_m_K": 3.1, "conductivity_by_axis_within_one_100_nm_grain_W_per_m_K": {"a": 4.0, "b": 2.2, "c": 3.7}, "frequency_below_which_heat_is_carried_in_100_nm_grains_cm-1": {"50%": 77, "90%": 390}, "percent_of_heat_by_the_lowest_three_branches_in_100_nm_grains": 47, "lattice_thermal_diffusivity_mm2_per_s": 1.5, "isochoric_heat_capacity_MJ_per_m3_K": 2.53, "heat_carriers": {"median_free_path_nm": 10, "median_speed_km_per_s": 2.4, "median_lifetime_ps": 4.1, "percent_of_heat_capacity_that_carries_half_the_heat": 2.2}, "heat_carriers_along_the_best_direction": {"median_speed_km_per_s": 2.2, "median_lifetime_ps": 4.2, "percent_of_heat_capacity_that_carries_half_the_heat": 1.4}, "heat_carriers_along_the_worst_direction": {"median_speed_km_per_s": 1.5, "median_lifetime_ps": 2.7, "percent_of_heat_capacity_that_carries_half_the_heat": 1.9}, "frequency_below_which_heat_is_carried_cm-1": {"50%": 65, "90%": 345}, "percent_of_heat_by_frequency_cm-1": {"0 to 100": 67, "100 to 200": 16, "200 to 300": 4, "300 to 400": 5, "400 to 500": 1, "500 to 600": 0, "600 to 700": 2, "700 to 800": 3, "over 800": 2}, "percent_of_heat_by_branch": {"1": 24, "2": 18, "3": 12, "4": 6, "5": 5, "6": 4, "7 to 42": 30}, "modes_that_carry_the_most_heat": [{"branch": 3, "at": "q = (0, 0, 1/9)", "equivalent_wavevectors": 2, "frequency_cm-1": 37, "speed_km_per_s": 5.1, "lifetime_ps": 17, "percent_of_heat": 2.1}, {"branch": 1, "at": "q = (1/13, 1/5, 0)", "equivalent_wavevectors": 4, "frequency_cm-1": 25, "speed_km_per_s": 3.4, "lifetime_ps": 21, "percent_of_heat": 1.8}, {"branch": 1, "at": "q = (0, 0, 1/9)", "equivalent_wavevectors": 2, "frequency_cm-1": 17, "speed_km_per_s": 2.3, "lifetime_ps": 61, "percent_of_heat": 1.6}, {"branch": 1, "at": "q = (1/13, 0, 0)", "equivalent_wavevectors": 2, "frequency_cm-1": 16, "speed_km_per_s": 2.3, "lifetime_ps": 63, "percent_of_heat": 1.5}, {"branch": 2, "at": "q = (0, 1/5, 1/9)", "equivalent_wavevectors": 4, "frequency_cm-1": 25, "speed_km_per_s": 2.4, "lifetime_ps": 31, "percent_of_heat": 1.4}, {"branch": 3, "at": "q = (1/13, 0, 0)", "equivalent_wavevectors": 2, "frequency_cm-1": 42, "speed_km_per_s": 5.5, "lifetime_ps": 9.7, "percent_of_heat": 1.3}, {"branch": 3, "at": "q = (1/13, 1/5, 0)", "equivalent_wavevectors": 4, "frequency_cm-1": 46, "speed_km_per_s": 5.0, "lifetime_ps": 6.7, "percent_of_heat": 1.3}, {"branch": 1, "at": "q = (0, 1/5, 1/9)", "equivalent_wavevectors": 4, "frequency_cm-1": 17, "speed_km_per_s": 2.1, "lifetime_ps": 38, "percent_of_heat": 1.3}], "heat_capacity_weighted_anharmonic_linewidth_percent_of_frequency": 3.3, "cubic_forces_at_classical_thermal_displacements_percent_of_harmonic": 14, "four_phonon_percent_of_heat_carrying_phonons_scattering": 15, "tunnelling_percent_of_conductivity": 12}, "structure": {"cell": {"a": 3.689, "b": 9.606, "c": 5.218, "beta": 106.07}, "sites": [["Cu", "2a", 0, 0, 0], ["W", "2e", 0.2139, 0.25, 0.5307], ["O", "2e", 0.7445, 0.25, 0.6149], ["O", "4f", 0.1244, 0.1094, 0.3082], ["F", "4f", 0.3418, 0.1104, 0.8561]], "relaxed_in": "r²SCAN", "starting_structure": "a calculated one from the Materials Project"}, "ground_state": {"method": "r²SCAN", "program": "dft", "energy_above_hull_meV_per_atom": 0, "magnetic_order": "antiferromagnetic"}, "notes_on_the_results": {"notes": ["The direction of the lowest principal value lies along b.", "The conductivity would be 19% higher without four-phonon scattering, and 2% lower in the relaxation-time approximation.", "Our own correction for the longest sound waves, which phono3py's mesh samples poorly, gives 9% of the conductivity.", "Tunnelling isn't calculated again for the mean values without four-phonon scattering, with one isotope of each element and in grains, but is held at 0.44 W/(m K).", "By the fitted force constants, the lowest optical mode at Γ is 48 cm⁻¹, with 43% of its kinetic energy on O (42% on O2), 29% on W and 28% on F; and the lowest mode of the waves that double the cell, at q = (1/2, 0, 0), is 29 cm⁻¹, with 36% of its kinetic energy on O (19% on O2 and 18% on O1), 33% on Cu and 22% on F. Under 40 cm⁻¹ the fit can be off by tens of cm⁻¹, and can hide a weak instability.", "A separate calculation of its harmonic spectrum, by frozen waves, found no imaginary mode at its own wavevectors.", "The remaining notes are on the crystal's structure and ground state.", "Without a U, the gap in r²SCAN of a compound with moments on an open d shell can be several times too narrow."]}, "run_times": {"this_property": ["Drawing of randomly displaced supercells: 2 s on 4 vCPUs (Intel Xeon).", "r²SCAN single point, 54 runs (spin-polarised): from 34 s (84 atoms, 2×2×2 k-mesh) to 4.0 min (140 atoms, 18 k-points) on 16 vCPUs (AMD EPYC), summing to 67 min.", "PBEsol+U single point, 2 runs (28 atoms, 24 k-points, spin-polarised): 13 to 19 s each on 4 vCPUs (AMD EPYC).", "PBEsol+U single point (28 atoms, 108 k-points, spin-polarised): 21 s on 16 vCPUs (AMD EPYC).", "PBEsol+U search for the lowest filling of the orbitals (28 atoms, 8 k-points, spin-polarised, light settings): 42 s on 4 vCPUs (AMD EPYC).", "PBEsol+U relaxation (28 atoms, 24 k-points, spin-polarised, 7 steps): 17 s on 16 vCPUs (AMD EPYC).", "PBEsol+U single point with band energies, 2 runs (28 atoms, 108 k-points, spin-polarised): 39 s (bands at 88 k-points) and 47 s (bands at 40 k-points) on 16 vCPUs (AMD EPYC).", "PBEsol+U DFPT permittivity and Born charges with their ground state (28 atoms, 40 k-points, 160-point k-mesh for the field's response in a reduced basis, spin-polarised): 6.9 min on 16 vCPUs (AMD EPYC).", "phono3py and FourPhonon, phonon Boltzmann transport with three-phonon scattering and randomly sampled four-phonon processes, after a fit of force constants to given forces (14 atoms, 585 three-phonon q-points): 6.5 min on 16 vCPUs (AMD EPYC).", "Together these used 22 vCPU-hours."]}}